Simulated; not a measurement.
{"material": "amorphous Sc₀.₆Si₀.₄O₁.₇ on GaN", "family": "amorphous insulators on GaN and silicon carbide", "design": {"channel": "GaN", "host": "Sc", "guest": "Si", "share": 0.4, "nitrogen": 0}, "what": "band alignment of amorphous Sc₀.₆Si₀.₄O₁.₇ on GaN(0001)", "method": "The line-up is the mean of 10 stacks in r²SCAN, and the insulator's edges are the median of 6 vibrating cells in dielectric-dependent PBE0. All were quenched with the learned potential PET-MAD. The channel's edges are HSE06's, with spin–orbit coupling. The code is our DFT code, but for the channel's lattice and spin–orbit shift and the permittivity, which are VASP's. The interfaces are abrupt, with no interlayer. A stack has a gap if r²SCAN gives it over 0.3 eV at its one k-point. The others are averaged in, and the barriers are unsound if they are the majority. The optical permittivity is from r²SCAN in VASP.", "check_against_measurements": {"summary": "Barriers for holes were compared with 18 photoemission values from three groups, mostly of simple oxides on GaN. A change of insulator within one group's values was 0.63 eV off, against 1.03 eV for predicting no change, but among the metal oxides alone it was hardly better than predicting no change. Barriers for electrons failed the same check (1.6 eV off, no better than no change), and oxynitrides, the interface's own dipole and the other properties are unchecked.", "properties": {"barrier for holes": {"bar": "missed, with an error in a change of 0.63 eV, where 0.5 was allowed and predicting no change gives 1.03", "least_change_taken_as_resolved": "0.65 eV"}}, "failed": {"barrier for electrons": "an error in a change of 1.63 eV, against a bar of 0.50 and 1.60 for predicting no change"}}, "known_limit": "Against 12 measured cases on GaN and SiC, ten of this method's conduction edges were within about 0.8 eV, as often high as low. MgO's was about 3 eV too low, and that of an oxide of Al and Ti 1.5 eV too high. So a change in the barrier for electrons between insulators was no better than predicting none.", "caveats": ["By our own rule, a cell is partly crystallised if its cations' strongest Bragg peak is over half a perfect crystal's. Glassy ones have 0.15 to 0.4 of it, and some lie between.", "The hybrid's gaps of these glasses can miss those of real films by about 2 eV either way. Silica's is 9.9 eV against a measured 8.9 (Afanas'ev and Stesmans, 2000), and MgO's barriers on GaN are 2.3 eV for holes and 0.1 for electrons, against a measured 1.2 and 2.8 (Supardan and colleagues, 2019)."], "percent_of_stacks_with_a_gap": 100.0, "channel_gap_ev": 3.154, "values": {"electron_barrier_ev": 2.84, "hole_barrier_ev": 1.049, "insulator_gap_ev": 7.043, "density_g_cm3": 2.991, "optical_permittivity": 3.143}, "standard_errors_of_sampling": {"electron_barrier_ev": 0.126, "hole_barrier_ev": 0.118, "insulator_gap_ev": 0.096, "density_g_cm3": 0.064, "optical_permittivity": 0.06}, "partly_crystallised_but_counted_with_the_rest": {"stacks": "0 of 10", "cells_of_the_glass": "0 of 6"}, "definitions": "The barrier for holes is the channel's valence edge less the insulator's, and that for electrons is the insulator's conduction edge less the channel's. By our own rule, the glass's valence edge passes over one filled level for every 20 anions, which in oxides usually puts it 0.2 to 0.7 eV under the highest, and with nitrogen can put it further. Its conduction edge passes over up to as many empty levels that are spread over fewer than ten atoms.", "run_times": ["r²SCAN and HSE06 on the channel's crystal in our DFT code (4 atoms): 11 s on 16 vCPUs (Intel Xeon).", "melt, quench and vibrations of the glass with PET-MAD, 6 runs (108 atoms): 976 to 2,361 s each on 4 vCPUs (AMD EPYC, Intel Xeon).", "r²SCAN relaxation of the glass in our DFT code, 6 runs (108 atoms): 105 to 557 s each on 16 vCPUs (AMD EPYC, Intel Xeon).", "levels of the glass in our DFT code, once with HSE06 and twice with dielectric-dependent PBE0, 6 runs (108 atoms): 223 to 431 s each on 16 vCPUs (AMD EPYC).", "melt and quench of the insulator on the channel with PET-MAD, 10 runs (293 atoms): 768 to 1,494 s each on 16 vCPUs (AMD EPYC, Intel Xeon).", "r²SCAN relaxation of the stack in our DFT code, 10 runs (383 atoms): 377 to 1,167 s each on 16 vCPUs (AMD EPYC, Intel Xeon)."]}